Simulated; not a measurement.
{"material": "amorphous SiO₂/largely crystalline HfO₂ with an oxide layer of Sc", "family": "dipole layers between amorphous silica and largely crystalline hafnia", "design": {"dopant": "Sc", "codopant": null, "share": 50}, "added_cations_1e14_per_cm2": {"Sc": 7.26}, "method": "Learned potentials made this structure. NEP89 quenched the two films, and PET-MAD relaxed them, and then, with every mass set to 25 u, melted the middle of the stack at 5000 K, held it at 3200 K for 4.5 ps, cooled it to 1400 K in 9 ps and then to 100 K, and relaxed it. r²SCAN at 500 eV (PAW, Γ point, dipole correction) then relaxed it for up to 12 steps, towards 0.12 eV/Å. Atoms tagged 0 stayed where the potentials put them, and those tagged 2 moved as one body. The undoped stacks' and crystalline oxides' values were calculated beforehand in the DFT code, with the same PAW files. A threshold shift is the vacuum step of a blank, which is the same stack with a layer of HfO₂, less this stack's.", "check_against_measurements": "This method missed its check: for six elements, differences between mean shifts were 0.32 V off, where 0.25 was allowed and predicting no change gives 0.44. That supports a large change's direction, and not its size. The other quantities are unchecked. Measured with Sc alone, in other stacks: −0.05 V for a whole film of its oxide, with fixed charge taken out (Adachi et al., ECS Transactions 11(4), 157, 2007).", "limits": "There is no silicon channel, gate metal or fixed charge, and the layer was put at the interface by hand. The potentials have no explicit long-range electrostatics. PET-MAD's energies favour large dipoles more than r²SCAN's do, so it probably exaggerates differences between layers. The slab's free faces can set its gap. The melt's height is fixed by an assumed volume for each oxide, which the added thickness mostly repeats.", "note": "This is one small glass. Its step scatters from glass to glass by 0.6 to 1.2 V, depending on the layer, so only the mean of many is a prediction. A state's shares are as the DFT code divides it among the atoms, and another division would give other shares.", "zero_of_the_shifts": "The blank only adds HfO₂ to HfO₂, which should shift nothing, yet its vacuum step lies 0.26 ± 0.05 V from that of the stack with no layer, for an unknown cause. So the zero of these shifts is unsure by about that much, and those from the blank were mostly more negative than the measured ones. This layer's mean shift is negative from the blank and positive from the stack with no layer, so the calculation doesn't show which way it moves a threshold.", "threshold_shift_of_all_cells_V": {"mean": -0.062, "standard_error": 0.065, "cells": 127, "mean_from_the_stack_with_no_layer": 0.209}, "r2SCAN": {"vacuum_step_hafnia_less_silica_eV": -1.608, "slab_gap_eV": 4.254, "highest_filled_state_shares": {"O": 0.95, "Si": 0.01, "Hf": 0.03, "Sc": 0.01}, "lowest_empty_state_shares": {"O": 0.23, "Si": 0.01, "Hf": 0.09, "Sc": 0.67}, "threshold_shift_V": 0.269, "largest_force_left_eV_per_angstrom": 0.086, "dopants": {"Sc": {"effective_coordination_number": 4.62, "oxygen_bond_angstrom": 2.066, "share_of_its_oxygens_on_Si": 0.38, "share_of_its_oxygens_on_Hf": 0.74}}, "Si_O_Si_bridges": 40, "oxygens_on_one_Si": 16, "O_O_bonds": 0}, "structure_from_the_learned_potentials": {"cell_angstrom": [10.5, 10.5, 29.0], "elements": "O Si O O O O Si O O O Si O O O Si O O Si O Si O Si O O O Si O Si Si O Si Si O O O O Si O O O O O Si O O O O O Si Si Si Si O O O O O O O O Si O O Si Si Si O O Si O Si O Hf O O O Hf Hf Hf O O O Hf Hf O O O Hf Hf O O Hf O O O O Hf O O Hf Hf Hf O O O O O O Hf O Hf O O O O O Hf O Hf Hf O Hf O Hf O O O O O O Hf O Hf O O O O O Hf Hf O O O O O O Sc O Sc Sc O O Sc O Sc Sc Sc O Sc O O O O O", "tags": "10101111011001011011101010001011110111000010000100101010010000010110110022222221112212211212111112211222112221112121212121212121221122121211121111111111111111111111", "positions_angstrom": [[9.023, 3.97, 14.827], [9.276, 6.598, 8.946], [0.337, 0.226, 12.502], [2.996, 5.014, 5.229], [7.142, 2.47, 11.106], [6.893, 9.27, 13.371], [8.427, 1.346, 16.97], [1.104, 2.426, 11.181], [1.563, 6.036, 6.96], [8.843, 6.368, 10.46], [10.358, 1.57, 11.735], [9.256, 2.443, 7.514], [2.486, 1.594, 8.953], [7.473, 10.394, 11.13], [8.118, 1.306, 7.403], [3.105, 7.853, 11.007], [4.785, 3.253, 11.842], [5.619, 5.34, 8.5], [2.751, 10.402, 11.564], [3.592, 9.317, 10.653], [8.013, 0.215, 15.919], [3.418, 9.474, 7.483], [2.476, 0.612, 14.145], [8.483, 7.932, 8.428], [6.784, 9.351, 20.117], [4.455, 5.193, 5.932], [5.246, 6.572, 5.57], [1.819, 4.564, 6.296], [5.633, 9.106, 17.56], [4.248, 5.209, 7.59], [1.858, 10.224, 12.912], [1.768, 2.859, 9.743], [2.097, 7.261, 17.739], [9.945, 6.898, 12.917], [0.328, 7.123, 8.892], [9.013, 4.546, 12.217], [6.25, 10.091, 12.144], [2.93, 3.923, 10.071], [0.644, 3.569, 8.801], [4.739, 2.2, 7.646], [10.146, 8.079, 6.518], [4.772, 8.794, 6.907], [8.768, 6.155, 12.054], [6.522, 4.073, 7.981], [7.016, 1.912, 6.369], [3.622, 9.763, 9.086], [6.17, 6.789, 8.028], [5.11, 9.4, 11.295], [5.922, 2.996, 6.89], [5.887, 7.631, 6.654], [7.843, 1.241, 10.324], [8.675, 8.676, 7.002], [9.451, 1.338, 10.413], [8.685, 10.321, 7.051], [9.381, 2.135, 12.937], [0.257, 4.085, 6.193], [2.465, 3.141, 6.818], [7.291, 6.487, 12.573], [2.119, 8.528, 7.336], [7.323, 1.287, 8.817], [10.026, 3.853, 7.647], [3.101, 0.407, 6.75], [5.366, 3.873, 5.63], [6.084, 2.514, 12.326], [0.922, 7.451, 7.399], [8.627, 3.51, 13.354], [6.964, 3.26, 13.534], [9.201, 5.213, 8.047], [4.094, 4.502, 11.035], [5.228, 5.201, 10.061], [3.167, 1.871, 7.498], [7.318, 8.254, 6.164], [9.651, 2.419, 22.241], [8.296, 9.423, 23.702], [3.045, 5.919, 23.712], [8.295, 5.918, 23.703], [9.663, 5.918, 22.235], [6.994, 4.166, 23.341], [9.663, 9.42, 22.233], [9.494, 5.981, 20.126], [1.65, 8.657, 13.295], [4.688, 2.559, 15.417], [1.749, 7.668, 23.342], [7.0, 7.669, 23.333], [8.438, 7.844, 15.028], [8.237, 0.683, 21.752], [5.846, 2.421, 23.77], [0.377, 6.4, 18.441], [7.936, 7.838, 19.7], [2.987, 4.161, 21.761], [10.008, 1.87, 16.708], [1.741, 0.671, 23.349], [6.957, 5.772, 19.443], [3.53, 9.434, 20.006], [3.047, 1.384, 17.186], [9.597, 9.394, 20.183], [10.268, 0.676, 19.555], [0.593, 2.419, 23.771], [5.516, 4.167, 21.957], [8.161, 6.704, 16.683], [5.306, 4.325, 19.285], [4.411, 5.919, 22.239], [0.267, 4.166, 21.958], [5.855, 5.924, 23.761], [1.659, 6.123, 19.969], [1.588, 1.88, 19.81], [3.0, 7.671, 21.757], [5.515, 0.673, 21.957], [4.399, 2.42, 22.248], [6.696, 5.87, 15.555], [3.198, 0.804, 19.315], [6.865, 3.057, 19.546], [5.856, 9.418, 23.763], [5.407, 0.062, 18.282], [5.526, 7.671, 21.945], [9.312, 7.629, 18.177], [6.994, 0.672, 23.34], [8.437, 0.779, 18.511], [4.41, 9.421, 22.241], [3.459, 7.792, 16.055], [3.037, 2.422, 23.73], [3.185, 7.456, 19.542], [8.238, 4.16, 21.753], [8.482, 4.269, 19.508], [0.604, 5.923, 23.766], [4.398, 5.978, 20.13], [3.045, 9.422, 23.713], [4.558, 2.112, 20.058], [0.267, 0.673, 21.958], [2.986, 0.683, 21.762], [10.257, 3.982, 16.416], [4.502, 7.932, 17.922], [1.742, 4.166, 23.348], [8.288, 2.421, 23.721], [4.489, 7.487, 14.252], [0.278, 7.67, 21.948], [9.598, 2.579, 20.149], [8.251, 7.671, 21.748], [3.373, 3.34, 16.792], [0.297, 7.534, 14.597], [7.412, 2.548, 16.772], [0.603, 9.416, 23.764], [5.18, 4.358, 17.284], [1.04, 10.377, 18.271], [5.736, 1.005, 12.841], [0.356, 4.36, 18.403], [6.635, 0.791, 19.81], [3.22, 3.918, 18.728], [1.126, 0.232, 16.36], [6.491, 7.325, 14.089], [10.266, 6.189, 16.213], [7.004, 8.215, 17.677], [6.396, 3.793, 15.732], [5.24, 9.357, 15.979], [4.08, 0.549, 15.429], [8.627, 9.756, 14.446], [3.058, 7.119, 12.855], [2.098, 6.763, 14.915], [1.682, 3.962, 19.985], [10.488, 9.457, 15.235], [8.559, 4.83, 17.505], [1.664, 3.798, 15.955], [3.509, 5.385, 12.204], [2.687, 9.526, 16.089]]}, "structure_after_r2SCAN": {"cell_angstrom": [10.5, 10.5, 29.0], "elements": "O Si O O O O Si O O O Si O O O Si O O Si O Si O Si O O O Si O Si Si O Si Si O O O O Si O O O O O Si O O O O O Si Si Si Si O O O O O O O O Si O O Si Si Si O O Si O Si O Hf O O O Hf Hf Hf O O O Hf Hf O O O Hf Hf O O Hf O O O O Hf O O Hf Hf Hf O O O O O O Hf O Hf O O O O O Hf O Hf Hf O Hf O Hf O O O O O O Hf O Hf O O O O O Hf Hf O O O O O O Sc O Sc Sc O O Sc O Sc Sc Sc O Sc O O O O O", "tags": "10101111011001011011101010001011110111000010000100101010010000010110110022222221112212211212111112211222112221112121212121212121221122121211121111111111111111111111", "positions_angstrom": [[8.991, 3.986, 14.708], [9.276, 6.598, 8.946], [0.359, 0.181, 12.386], [2.996, 5.014, 5.229], [7.186, 2.456, 11.073], [6.944, 9.22, 13.257], [8.41, 1.348, 16.778], [1.14, 2.441, 11.182], [1.563, 6.036, 6.96], [8.823, 6.375, 10.442], [10.391, 1.56, 11.684], [9.256, 2.443, 7.514], [2.486, 1.594, 8.953], [7.562, 10.383, 11.09], [8.118, 1.306, 7.403], [3.133, 7.819, 10.947], [4.776, 3.165, 11.731], [5.619, 5.34, 8.5], [2.852, 10.368, 11.582], [3.642, 9.282, 10.631], [8.009, 0.255, 15.682], [3.418, 9.474, 7.483], [2.402, 0.63, 14.109], [8.483, 7.932, 8.428], [6.738, 9.403, 19.896], [4.455, 5.193, 5.932], [5.246, 6.572, 5.57], [1.819, 4.564, 6.296], [5.633, 9.127, 17.375], [4.248, 5.209, 7.59], [1.869, 10.208, 12.863], [1.778, 2.87, 9.73], [2.082, 7.307, 17.562], [10.008, 6.802, 12.84], [0.328, 7.123, 8.892], [9.064, 4.459, 12.094], [6.302, 10.054, 12.05], [2.932, 3.949, 10.016], [0.644, 3.569, 8.801], [4.739, 2.2, 7.646], [10.146, 8.079, 6.518], [4.772, 8.794, 6.907], [8.802, 6.071, 12.013], [6.522, 4.073, 7.981], [7.016, 1.912, 6.369], [3.622, 9.763, 9.086], [6.17, 6.789, 8.028], [5.19, 9.343, 11.185], [5.922, 2.996, 6.89], [5.887, 7.631, 6.654], [7.899, 1.24, 10.296], [8.675, 8.676, 7.002], [9.502, 1.363, 10.347], [8.685, 10.321, 7.051], [9.391, 2.07, 12.899], [0.257, 4.085, 6.193], [2.465, 3.141, 6.818], [7.333, 6.357, 12.565], [2.119, 8.528, 7.336], [7.323, 1.287, 8.817], [10.026, 3.853, 7.647], [3.101, 0.407, 6.75], [5.366, 3.873, 5.63], [6.084, 2.47, 12.25], [0.922, 7.451, 7.399], [8.624, 3.462, 13.251], [6.962, 3.231, 13.441], [9.201, 5.213, 8.047], [4.104, 4.469, 11.0], [5.238, 5.202, 10.061], [3.167, 1.871, 7.498], [7.318, 8.254, 6.164], [9.578, 2.465, 22.022], [8.224, 9.468, 23.482], [2.973, 5.964, 23.492], [8.223, 5.964, 23.484], [9.591, 5.963, 22.015], [6.922, 4.212, 23.121], [9.591, 9.466, 22.013], [9.445, 6.016, 19.913], [1.661, 8.645, 13.232], [4.704, 2.544, 15.254], [1.676, 7.714, 23.122], [6.928, 7.715, 23.113], [8.466, 7.827, 14.886], [8.165, 0.728, 21.532], [5.774, 2.466, 23.55], [0.364, 6.438, 18.253], [7.922, 7.915, 19.481], [2.915, 4.207, 21.541], [10.004, 1.862, 16.577], [1.669, 0.716, 23.129], [6.909, 5.802, 19.198], [3.535, 9.482, 19.816], [3.022, 1.425, 17.005], [9.552, 9.442, 19.964], [10.23, 0.729, 19.339], [0.521, 2.465, 23.551], [5.444, 4.212, 21.737], [8.145, 6.7, 16.529], [5.244, 4.356, 19.084], [4.339, 5.965, 22.019], [0.195, 4.212, 21.739], [5.783, 5.97, 23.542], [1.625, 6.168, 19.788], [1.526, 1.954, 19.634], [2.927, 7.717, 21.538], [5.443, 0.719, 21.737], [4.327, 2.466, 22.028], [6.645, 5.905, 15.438], [3.102, 0.834, 19.122], [6.802, 3.086, 19.338], [5.784, 9.463, 23.543], [5.378, 0.105, 18.031], [5.454, 7.716, 21.725], [9.312, 7.67, 17.975], [6.922, 0.717, 23.12], [8.399, 0.761, 18.305], [4.338, 9.466, 22.021], [3.471, 7.793, 15.905], [2.965, 2.468, 23.51], [3.155, 7.507, 19.353], [8.166, 4.206, 21.533], [8.412, 4.305, 19.298], [0.532, 5.968, 23.546], [4.347, 6.017, 19.92], [2.972, 9.468, 23.493], [4.477, 2.162, 19.839], [0.195, 0.719, 21.738], [2.914, 0.728, 21.542], [10.268, 3.975, 16.258], [4.51, 7.955, 17.76], [1.67, 4.212, 23.128], [8.215, 2.466, 23.501], [4.466, 7.511, 14.086], [0.206, 7.715, 21.729], [9.53, 2.612, 19.925], [8.178, 7.717, 21.528], [3.36, 3.358, 16.577], [0.304, 7.51, 14.507], [7.396, 2.55, 16.615], [0.531, 9.462, 23.544], [5.148, 4.376, 17.087], [1.11, 10.43, 18.141], [5.756, 0.953, 12.746], [0.339, 4.398, 18.211], [6.574, 0.839, 19.588], [3.165, 3.971, 18.499], [1.162, 0.248, 16.186], [6.475, 7.322, 13.972], [10.27, 6.17, 16.075], [7.007, 8.248, 17.488], [6.401, 3.818, 15.584], [5.262, 9.335, 15.785], [4.108, 0.552, 15.332], [8.684, 9.746, 14.279], [3.016, 7.048, 12.77], [2.106, 6.729, 14.81], [1.642, 4.011, 19.782], [10.503, 9.447, 15.133], [8.532, 4.817, 17.304], [1.647, 3.794, 15.74], [3.54, 5.294, 12.219], [2.726, 9.533, 15.983]]}, "run_times": ["melt and quench of 2 cells with the learned potential PET-MAD, 64 runs (164 atoms): 3,988 to 5,623 s each on 4 vCPUs (AMD EPYC).", "r²SCAN relaxation, 127 runs (164 atoms): 100 to 1,087 s each on 16 vCPUs (AMD EPYC, Intel Xeon).", "HSE06 single point, 4 runs (164 atoms): 388 to 533 s each on 16 vCPUs (AMD EPYC)."]}